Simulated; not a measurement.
{"formula": "GeSi2O6", "space_group": "C2/c", "property": "point defect", "of": {"defect": "interstitial H"}, "method": {"name": "DD-RSH-CAM supercell at one k-point, with the atoms held where r²SCAN left them after a search in PBEsol, and corrected for its size", "program": "VASP 6.6.1, with our DFT code for the band gap and the permittivities, and pydefect 0.10.1 for the correction", "known_error": "Hydrogen's levels were 0.13 eV from measured ones on average in eight semiconductors, though in wide gaps it came out deep where a shallow state is also seen."}, "notes": ["Charges from +1 to −1 were calculated, in a supercell of 72 atoms whose images lie 10.5 Å apart. There, at one mean-value k-point, away from Γ, VASP relaxed ten defect structures with PBEsol, and then, with r²SCAN, the best at each charge that the defect held. A relaxation stops, often at its first step in the second functional, once it is predicted to gain under 4 meV more in the first or 8 meV in the second, and that gain is counted. One that runs out of steps may have up to 50 meV left. The size correction (after Kumagai and Oba) uses a static permittivity of 3.7 to 5.1 by axis.", "Only its likeliest places were calculated, so a lower one may have been missed. Only the nearest neighbours are listed, so longer bonds may be left out.", "In our tests on nine oxides of Zn, Cd or main-group metals, DD-RSH-CAM's gap was always wider than the measured one, by 0.7 eV on average. So this gap may be too wide, and levels may lie nearer one edge or both than is given.", "The remaining notes are on the crystal's structure and ground state.", "The gap in r²SCAN is typically 20 to 30% too narrow, by our tests."], "caution": "Some of these results are doubtful; see the notes after them.", "values": {"host_band_gap_eV": 9.83, "stable_charges": [1, -1], "transition_levels": [{"charges": "+1/-1", "above_valence_band_eV": 6.76, "below_conduction_band_eV": 3.08}]}, "structure": {"cell": {"a": 10.458, "b": 10.718, "c": 5.202, "beta": 120.38}, "sites": [["Ge", "4e", 0, 0.2088, 0.25], ["Si", "8f", 0.2117, 0.4201, 0.2928], ["O", "8f", 0.1145, 0.1161, 0.5543], ["O", "8f", 0.1092, 0.297, 0.1539], ["O", "8f", 0.1745, 0.4807, 0.5319]], "relaxed_in": "r²SCAN", "starting_structure": "a calculated one from the Alexandria database"}, "ground_state": {"method": "r²SCAN", "program": "our DFT code", "energy_above_hull_meV_per_atom": 42, "magnetic_order": "none"}, "notes_on_the_results": {"notes": ["VASP then ran DD-RSH-CAM on three of the defect's structures and on the perfect cell, with the atoms held. Those are the states that were stable in r²SCAN or might become so, and the hybrid hasn't tested any other charge. The valence-band top is the perfect cell's highest level, moved by r²SCAN's step from its k-point to the true top, and the gap of 9.8 eV is DD-RSH-CAM's by our DFT code. DD-RSH-CAM's share of exact exchange falls from 100% at short range to 42% at long range, which is the inverse of the crystal's electronic permittivity, and is half way between at 0.4 Å.", "As the Fermi level rises through the gap, the defect's charge goes from +1 to −1. (+1/−1) lies 6.76 eV above the valence-band top and 3.08 eV below the conduction-band bottom. It takes more than one electron at once (negative U), and there the charge 0 lies 0.49 eV higher.", "Counting from the valence-band top, the study from r²SCAN's energies, in HSE06's gap of 6.6 eV, has (+1/−1) at 4.52 eV. That puts (+1/−1) 2.11 eV below HSE06's conduction-band bottom.", "At a charge of +1, it has 1 O at 1.00 Å. At a charge of −1, it has 1 Ge at 1.55 Å.", "At a charge of 0, DD-RSH-CAM leaves a force of 1.4 eV/Å, net of any in the perfect cell, on an atom of a localised state that misses being stable by 0.49 eV, so that state might gain up to some tenths of an eV by relaxing.", "The remaining notes are on the crystal's structure and ground state.", "The crystal's relaxation moved far from the starting structure."]}, "run_times": {"this_property": ["Our DFT code, r²SCAN DFPT permittivity and Born charges with their ground state (18 atoms, 45 k-points, further k-points of its own for the field's response): 19 s on 16 vCPUs (AMD EPYC).", "Our DFT code, RPA@r²SCAN dielectric matrix at one q-point with its ground state (18 atoms, 3 k-points, 1,049 empty bands, 150 eV screening cutoff): 31 s on 16 vCPUs (Intel Xeon).", "Our DFT code, DD-RSH-CAM single point (18 atoms, 24 k-points): 40 s on 16 vCPUs (Intel Xeon).", "Our DFT code, r²SCAN single point (18 atoms, 45 k-points): 8 s on 4 vCPUs (Intel Xeon 6975P-C).", "Our DFT code, HSE06 single point (18 atoms, 24 k-points): 36 s on 16 vCPUs (AMD EPYC).", "Our DFT code, r²SCAN single point with band energies (18 atoms, 90 k-points, bands at 4 k-points): 16 s on 4 vCPUs (AMD EPYC).", "Our DFT code, r²SCAN DFPT Γ-point phonons, permittivity and Born charges with their ground state (18 atoms, 45 k-points, further k-points of its own for the field's response): 29 s on 16 vCPUs (AMD EPYC).", "pydefect, finite-size charge corrections, 12 runs: 2 to 3 s each on 4 vCPUs (Intel Xeon), summing to 28 s.", "Its runs, timed or not, include those on the perfect crystal, and the semilocal search for the defect's structures."]}}